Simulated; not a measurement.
{"formula": "ZrNb2Mn3", "space_group": "P4/mmm", "property": "magnetocrystalline anisotropy and orbital moments", "method": {"name": "r²SCAN with spin–orbit coupling, in the projected form, by second variation, summed by tetrahedra", "program": "dft", "known_error": "On 20 ferromagnetic metals in our tests, given their measured structures and orders, it had the measured easy direction for 16 and the anisotropy constant within a factor of two for 10, but another order can reverse its sign. r²SCAN has no unique form for spins that can tilt. On 60 random magnets with small cells, in the DFT code but with smearing, older PAW data and coarser k-meshes, the spin–orbit part in its multicollinear form, which we trust less, differed from the projected form's by a median of 21%, and had the other sign for 6. In the projected form, second variation came within 10% of self-consistent runs for 56 of the 58 of those that had both."}, "notes": ["The anisotropy field is 2K/M, the magnetic hardness is √(K/μ₀M²), and the bound on the energy product is for a coercivity as large as that field.", "The anisotropy is for 0 K, and includes the dipolar energy. We haven't tested the orbital moments against measurements.", "An element's sites are numbered as they come in the structure.", "The remaining notes are on the crystal's structure and ground state.", "r²SCAN can give a metal moments that are too large, or that the real one lacks, and can choose the wrong order.", "r²SCAN's large moments on Mn made several metals' volumes over 5% too large in our tests."], "caution": "The crystal's structure or ground state is in some doubt; see the notes after the results.", "structure": {"cell": {"a": 3.177, "c": 9.89}, "sites": [["Zr", "1a", 0, 0, 0], ["Nb", "2g", 0, 0, 0.3412], ["Mn", "1d", 0.5, 0.5, 0.5], ["Mn", "2h", 0.5, 0.5, 0.1978]], "relaxed_in": "r²SCAN", "starting_structure": "a calculated one from the Alexandria database"}, "values": {"anisotropy_constant_MJ_per_m3": 0.55, "anisotropy_energy_meV_per_magnetic_atom": 0.11, "easy_axis": "c", "direction_is_clear_of_the_k_point_error": true, "anisotropy_field_T": 2.4, "magnetic_hardness_parameter": 1.44, "bound_on_the_energy_product_kJ_per_m3": 67, "spin_magnetisation_T": 0.58, "orbital_moments_μB": {"spins along c": {"Zr": -0.029, "Nb": -0.028, "Mn1": 0.01, "Mn2": 0.0}, "spins along a": {"Zr": -0.022, "Nb": -0.028, "Mn1": 0.007, "Mn2": 0.002}}}, "ground_state": {"method": "r²SCAN", "program": "dft", "energy_above_hull_meV_per_atom": 148, "magnetic_order": "ferrimagnetic", "kind_of_order_is_decided_in_this_method": false}, "notes_on_the_results": {"notes": ["Spin–orbit coupling is added to the collinear state by second variation. In r²SCAN the spin moments within atomic spheres are Zr −0.64, Nb −1.02, Mn1 2.69, Mn2 3.12 μB. The magnetic atoms are taken to be those of Mn1 and Mn2.", "The easy axis is c. Spins at right angles to it, along a, cost 0.114 meV per magnetic atom more, so K = 0.55 MJ/m³, to within about 0.04 from the k-points and how they are summed.", "In meV per magnetic atom, the energy along a less that along c is made of +0.104 from spin–orbit coupling in second variation with smearing, +0.012 from removing the smearing and −0.002 from the dipolar fields between the atoms (without a sample's shape). Half the change in each element's spin–orbit energy is Zr +0.075, Nb +0.018, Mn +0.008. That splits what two elements cause together equally between them, and would add up to the first part if second order were exact.", "Orbital moments are means over a site's atoms, projected on orthogonalised (Löwdin) atomic orbitals, in second variation, and positive where parallel to the atom's spin.", "The dipolar part is summed over the spin density of the run without spin–orbit coupling. It leaves out each atom's field on itself, taking an atom to be all the points that lie nearest to it. With touching spheres as the atoms, it would be +0.000 meV per magnetic atom, in place of −0.002.", "In its projected form, r²SCAN sees the spin density only along the direction that is being tested, so a tilt of the spins away from that direction has no exchange field.", "The finest k-mesh has 11,664 points. The directions' energies are summed on it by tetrahedra, which have no smearing but converge more slowly with the k-mesh. The density, the spin and orbital moments and the elements' shares have a Gaussian smearing of 0.1 eV. The PAW data and the cutoff, of 528 eV, are the defaults of the DFT code.", "The remaining notes are on the crystal's structure and ground state.", "The magnetic order is undecided, since the lowest states are too close to rank with confidence."]}, "run_times": {"this_property": ["r²SCAN single point (6 atoms, 432 k-points, spin-polarised): 20 s on 4 vCPUs (Intel Xeon).", "NumPy and SciPy, dipolar sum over the spin density: 4 s on 4 vCPUs (Intel Xeon).", "r²SCAN single point with force-theorem magnetic anisotropy, continued from the converged state, 2 runs (6 atoms, 432 k-points, spin-polarised): 2.0 min (3,456-point k-mesh for the non-self-consistent bands) and 3.9 min (11,664-point k-mesh for the non-self-consistent bands) on 4 vCPUs (Intel Xeon).", "Together these used 25 vCPU-minutes."]}}